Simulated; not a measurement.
{"formula": "Hg3ZnSe4", "space_group": "I-42m", "property": "orbital make-up of the electronic states", "method": {"name": "r²SCAN+rVV10, with Löwdin's projections of the states", "program": "our DFT code", "known_error": "In our tests on 61 crystals, our DFT code and VASP agreed within 0.05 eV on a centre and 1 point on a share nine times in ten, but another choice of orbitals often changes a share by 10 to 60% of itself, and typically moves a centre by 0.1 eV, or by 0.3 for an early metal's d and 0.7 for a metal's p."}, "notes": ["Our DFT code projects the states on free atoms' orbitals, made orthogonal by Löwdin's method, and our own script averages over energy, so counts and shares are approximate.", "A shell's centre is the mean energy of the middle 80% of its filled states, over all its element's atoms, and its marks are the means around their 10% and 90% points. Its count includes its share of the bonds, so a formally empty shell has one too.", "In our tests against measurement (in arXiv:1505.05245 and arXiv:2007.11150), r²SCAN put the d states of Zn and Cd 1.6 to 3.2 eV too high.", "Energies are from the Fermi level, and states are counted down to −17 eV. A shell may have gaps between its marks, so its centre is a mean and needn't be a level. Weight in a distant band can pull a mark far out, and the centre too.", "Densities of states are of both spins, and are converged to about 5%, except beside narrow peaks and in dips. Those at the Fermi level are averaged over about 0.1 eV, so beside a steep edge they take in its tail.", "The rest of the states lies in shells that aren't named, such as most elements' outer s, or in no orbital, as between the atoms. Most metals' empty p shells aren't projected on, so their neighbours' counts and shares take in part of that weight.", "These states are calculated without spin–orbit coupling, which would split Hg 5d and Se 4p."], "caution": "The crystal's structure or ground state is in some doubt; see the notes after the results.", "values": {"filled_shells": {"Hg 5d": {"electrons_per_atom": 10.0, "centre_eV": -6.6, "lower_mark_eV": -7.0, "upper_mark_eV": -5.3}, "Zn 3d": {"electrons_per_atom": 10.0, "centre_eV": -6.68, "lower_mark_eV": -7.0, "upper_mark_eV": -6.1}, "Se 4p": {"electrons_per_atom": 5.0, "centre_eV": -2.59, "lower_mark_eV": -6.2, "upper_mark_eV": -0.8}}, "states_at_the_fermi_level_per_eV_per_atom": 0.002, "mean_states_per_eV_per_atom_in_ranges_from_the_fermi_level": {"−1.5 to 0 eV": 0.58, "−0.3 to 0 eV": 0.15, "0 to 0.3 eV": 0.0, "0 to 1.5 eV": 0.015}, "shares_at_the_fermi_level_percent": {"Se 4p": 87, "Hg 5d": 10, "Zn 3d": 2, "the rest": 2}, "states_at_the_fermi_level_per_eV_per_atom_of_its_element": {"Hg 5d": 0.001, "Zn 3d": 0.0, "Se 4p": 0.004}}, "structure": {"cell": {"a": 6.017, "c": 12.002}, "sites": [["Hg", "2a", 0, 0, 0], ["Hg", "4d", 0, 0.5, 0.25], ["Zn", "2b", 0, 0, 0.5], ["Se", "8i", 0.2345, 0.2345, 0.3819]], "relaxed_in": "r²SCAN+rVV10", "starting_structure": "a calculated one from the Alexandria database"}, "ground_state": {"method": "r²SCAN+rVV10", "program": "our DFT code", "energy_above_hull_meV_per_atom": 24, "magnetic_order": "none"}, "notes_on_the_results": {"notes": ["Within 1.5 eV of the Fermi level the density of states, per eV and atom and averaged over about 0.1 eV, is highest (1.00) at −1.40 eV. It stays above half of that from −2.88 to −0.53 eV. Unaveraged, it is under 0.002, as in a gap or a very light band, from about +0.00 to +0.40 eV.", "The remaining notes are on the crystal's structure and ground state.", "The ground state's bands, in r²SCAN+rVV10, touch or overlap only slightly, and that functional can close a real gap."]}, "run_times": {"this_property": ["Our DFT code, r²SCAN+rVV10 single point with density of states (8 atoms, 7×7×7 k-mesh, 12×12×12 k-mesh for the density of states): 27 s on 16 vCPUs (AMD EPYC)."]}}